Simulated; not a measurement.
{"formula": "ZnAs", "space_group": "Pbca", "property": "lattice thermal conductivity", "of": {"temperature_K": 600}, "method": {"name": "the phonons' Boltzmann equation with three-phonon, four-phonon and isotope scattering, and wave-like tunnelling between branches, on forces from r²SCAN", "program": "The DFT code, phono3py 4.13 and FourPhonon 1.3, with our own scripts for the force constants", "known_error": "In our tests near 300 K, some in PBEsol, crystals that were too anharmonic for this method or had imaginary modes came out at 0.3 to 4 times the measured value."}, "notes": ["Wavevectors q are in the reciprocal axes of the conventional cell."], "caution": "Some of these results are doubtful; see the notes after them.", "values": {"conductivity_W_per_m_K": null}, "structure": {"cell": {"a": 5.676, "b": 7.24, "c": 7.563}, "sites": [["Zn", "8c", 0.0361, 0.1149, 0.1333], ["As", "8c", 0.1367, 0.5738, 0.8991]], "relaxed_in": "r²SCAN", "starting_structure": "a measured one from the Crystallography Open Database"}, "ground_state": {"method": "r²SCAN", "program": "dft", "energy_above_hull_meV_per_atom": 23, "magnetic_order": "none"}, "notes_on_the_results": {"notes": ["The conductivity isn't settled, since at 600 K the calculated widths of its phonons are on average 8.7% of their frequencies, and we trust this perturbation theory only up to 8%. The fitted force constants give no imaginary phonon.", "The solution itself came to 1.64 W/(m K), as a mean over directions. That and the figures below may be far off, and count as no values. In our tests, crystals that were too anharmonic mostly came out at 0.4 to 0.9 times their measured conductivities, but CuI at 4 times. The force constants were fitted to the forces in 86 randomly displaced supercells, with Born charges found by perturbation theory with r²SCAN.", "By direction, the solution came to 1.42 W/(m K) along a, 1.77 along b and 1.73 along c.", "The heat capacity is 2.10 MJ/(m³ K). In displacements as large as classical thermal motion's, the cubic forces are 29% of the harmonic ones. The strongest bonds set that figure, which says little of a loosely held atom. Over all the modes, most of which carry little heat, the phonons' widths are on average 8.7% of their frequencies. Four-phonon collisions make 15% of the scattering of those that carry the heat.", "Half of the heat is carried by phonons below 37 cm⁻¹, and nine tenths below 79, in a spectrum that reaches 261. Half is carried by free paths of over 39 nm, in modes that hold 0.31% of the heat capacity. Half is carried by phonons that are faster than 2.4 km/s, and half by those that live longer than 12 ps. These medians follow whichever modes still carry the heat, so more scattering can raise them.", "By frequency, in steps of 20 cm⁻¹ from zero, the shares of the heat are 16, 38, 30, 7, 2, 2 and 4%, with 3% above 140. By branch, counted from the lowest at each wavevector, the first 6 carry 34, 25, 26, 2, 1 and 1%, and the other 42 together 11%.", "These are the 8 modes with the largest shares of the heat on this mesh of 441 wavevectors, each with its number of equivalent wavevectors, its frequency, speed and lifetime, and their joint share: branch 3 at q = (0, 1/7, 0), ×2, 32 cm⁻¹, 4.8 km/s, 29 ps, 5.5%; branch 1 at q = (0, 1/7, 1/7), ×4, 25 cm⁻¹, 2.6 km/s, 44 ps, 4.0%; branch 3 at q = (0, 1/7, 1/7), ×4, 40 cm⁻¹, 4.2 km/s, 15 ps, 3.7%; branch 3 at q = (0, 0, 1/7), ×2, 29 cm⁻¹, 4.5 km/s, 23 ps, 3.6%; branch 1 at q = (0, 1/7, 0), ×2, 14 cm⁻¹, 2.1 km/s, 95 ps, 3.6%; branch 1 at q = (0, 0, 1/7), ×2, 14 cm⁻¹, 2.2 km/s, 91 ps, 3.5%; branch 3 at q = (1/9, 0, 1/7), ×4, 42 cm⁻¹, 4.4 km/s, 12 ps, 3.1%; branch 3 at q = (1/9, 1/7, 1/7), ×8, 51 cm⁻¹, 4.1 km/s, 7.2 ps, 3.1%. The modes nearest Γ also stand for the longer waves that the mesh misses, so their shares, and those of the lowest frequencies, depend on the mesh. The four-phonon rates are sampled at random, so the lifetime and share of a mode that is scattered mostly that way can be far off.", "It would be 16% higher without four-phonon scattering, the same with one isotope of each element, and 1% lower by relaxation times, which treat every collision as resisting the flow. Tunnelling between modes gives 15% of it, or 0.25 W/(m K), which is left out of the shares of the heat above. Our own correction for the longest sound waves, which phono3py's mesh samples poorly, gives 17% of the conductivity. In grains of 100 nm, whose walls scatter every phonon, it is 1.17 W/(m K), or 71% as much. Of the heat in those grains, tunnelling aside, half is carried below 42 cm⁻¹ and nine tenths below 116, and the lowest three branches carry 78%. With the bulk crystal's tunnelling, the conductivity within such a grain is 1.10 W/(m K) along a, 1.22 along b and 1.21 along c. Tunnelling isn't calculated again for the mean values without four-phonon scattering, with one isotope of each element and in grains, but is held at 0.25 W/(m K).", "By the fitted force constants, the lowest optical mode at Γ is 58 cm⁻¹, moving the atoms mostly along c, with 60% of its kinetic energy on Zn and 40% on As; and the lowest mode of the waves that double the cell, at q = (0, 1/2, 0), is 43 cm⁻¹, moving the atoms mostly along c, with 53% of its kinetic energy on Zn and 47% on As.", "At 600 K its phonons are strongly damped. Heat then also shifts their frequencies, which is left out, and can change the value by a third or more.", "A separate calculation of its harmonic spectrum, by frozen waves, found no imaginary mode at its own wavevectors.", "The remaining notes are on the crystal's structure and ground state.", "At its size, the gap in r²SCAN is typically 20 to 40% too narrow, by our tests, and can be under half the real one."]}, "run_times": {"this_property": ["Drawing of randomly displaced supercells: 2 s on 4 vCPUs (AMD EPYC).", "r²SCAN single point, 26 runs: from 25 s (48 atoms, 2×2×2 k-mesh) to 3.6 min (64 atoms, 6 k-points) on 4 vCPUs, summing to 37 min.", "r²SCAN single point, 11 runs (80 atoms): from 3 s (2×2×2 k-mesh) to 4 s (12 k-points) on one H100 GPU, summing to 37 s.", "r²SCAN single point, 53 runs: from 10 s (48 atoms, 2×2×2 k-mesh) to 2.2 min (80 atoms, 9 k-points) on 16 vCPUs, summing to 22 min.", "r²SCAN DFPT permittivity and Born charges with their ground state (16 atoms, 72 k-points, 336-point k-mesh for the density and further k-points of its own for the field's response): 2.2 min on 16 vCPUs (Intel Xeon).", "phono3py and FourPhonon, phonon Boltzmann transport with three-phonon scattering and randomly sampled four-phonon processes, after a fit of force constants to given forces (16 atoms, 441 three-phonon q-points): 3.2 min on 16 vCPUs (AMD EPYC).", "Together these used 9.8 vCPU-hours and 37 s of an H100."]}}